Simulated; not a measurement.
{"series": "A molecule parts over two of the surface's atoms (the proton's relay: none; the surface: hydroxylated wurtzite ZnO(0001), with 5.6 bridging OH per nm²; the atoms to which its halves are drawn: Zn and OH)", "what_changes": "the etchant", "about": "These values are gathered from the members' own records, and the series may have further members that aren't given here. A pair of members is compared in the methods that have both. The methods disagree on it if two put it in opposite orders, each by more than any stated margin, and it's otherwise too close to tell if one is within that margin. Signs are counted likewise. A percentage is null where the mean size is within the margin. Agreement between methods doesn't show that they're right.", "quantities": [{"quantity": "the largest rise on the whole way from the reactants to the products, any desorption included, in eV", "methods_and_checks": ["Plane-wave PAW DFT on slabs in the DFT code, with no zero-point terms. A learned potential proposed the structures, r²SCAN+rVV10 converged them, and any other method is a single point on those. This sort of step hasn't been checked against measurements. Where 17 saddles from the same search were set against experiments, mostly for small molecules on silicon and metals, r²SCAN+rVV10's energy from the gas was off by 0.38 eV on average (70% of their mean size), and too low in 16. RPBE has no dispersion term, so can put a state that dispersion binds, as it does a large adsorbed molecule, far too high. The methods' agreement is therefore also counted without it."], "members": [{"member": "HCl", "note": "No saddle was found. Its own record lists a doubt.", "r²SCAN+rVV10": 1.1, "HSE06-D3(BJ)": 1.1, "rev-vdW-DF2": 1.0, "RPBE": 0.65, "ωB97M-V": 1.02}, {"member": "HF", "note": "Its own record lists a doubt. Its path starts with one bond already parted, for which no saddle was located. Its path starts after some of the surface's atoms have changed their bonds, whose barrier wasn't calculated.", "r²SCAN+rVV10": 0.98, "HSE06-D3(BJ)": 1.01, "rev-vdW-DF2": 0.94, "RPBE": 0.62, "ωB97M-V": 0.91}], "agreement": {"margin": 0.03, "all methods but RPBE": {"on_each_member's_sign": {"agree": 2, "disagree": 0}, "on_each_pair's_order": {"agree": 1, "disagree": 0}}, "all methods": {"on_each_member's_sign": {"agree": 2, "disagree": 0}, "on_each_pair's_order": {"agree": 0, "disagree": 0, "too_close_to_tell": 1}}, "HSE06-D3(BJ) against r²SCAN+rVV10": {"on_each_member's_sign": {"agree": 2, "disagree": 0}, "on_each_pair's_order": {"agree": 1, "disagree": 0}, "mean_difference": 0.015, "mean_absolute_difference_as_percent_of_the_mean_size": 1.4, "mean_absolute_difference_in_changes_between_members_as_percent_of_their_mean_size": 25.0}, "rev-vdW-DF2 against r²SCAN+rVV10": {"on_each_member's_sign": {"agree": 2, "disagree": 0}, "on_each_pair's_order": {"agree": 1, "disagree": 0}, "mean_difference": -0.07, "mean_absolute_difference_as_percent_of_the_mean_size": 6.7, "mean_absolute_difference_in_changes_between_members_as_percent_of_their_mean_size": 50.0}, "ωB97M-V against r²SCAN+rVV10": {"on_each_member's_sign": {"agree": 2, "disagree": 0}, "on_each_pair's_order": {"agree": 1, "disagree": 0}, "mean_difference": -0.075, "mean_absolute_difference_as_percent_of_the_mean_size": 7.2, "mean_absolute_difference_in_changes_between_members_as_percent_of_their_mean_size": 8.3}, "RPBE against r²SCAN+rVV10": {"on_each_member's_sign": {"agree": 2, "disagree": 0}, "on_each_pair's_order": {"agree": 0, "disagree": 0, "too_close_to_tell": 1}, "mean_difference": -0.405, "mean_absolute_difference_as_percent_of_the_mean_size": 38.9, "mean_absolute_difference_in_changes_between_members_as_percent_of_their_mean_size": 75.0}}}, {"quantity": "the reaction energy, in eV", "methods_and_checks": ["Plane-wave PAW DFT on slabs in the DFT code, with no zero-point terms. A learned potential proposed the structures, r²SCAN+rVV10 converged them, and any other method is a single point on those. This sort of step hasn't been checked against measurements. Where 17 saddles from the same search were set against experiments, mostly for small molecules on silicon and metals, r²SCAN+rVV10's energy from the gas was off by 0.38 eV on average (70% of their mean size), and too low in 16. RPBE has no dispersion term, so can put a state that dispersion binds, as it does a large adsorbed molecule, far too high. The methods' agreement is therefore also counted without it."], "members": [{"member": "HCl", "note": "Its own record lists a doubt. It's to the lowest product found, which is at another bond or site than the path. The path's own is -1.06 eV in r²SCAN+rVV10.", "r²SCAN+rVV10": -1.19, "HSE06-D3(BJ)": -1.36, "rev-vdW-DF2": -1.13, "RPBE": -1.12, "ωB97M-V": -1.24}, {"member": "HF", "note": "Its own record lists a doubt. Its path starts after some of the surface's atoms have changed their bonds, whose barrier wasn't calculated. It's to the lowest product found, which is at another bond or site than the path. The path's own is -0.45 eV in r²SCAN+rVV10.", "r²SCAN+rVV10": -0.5, "HSE06-D3(BJ)": -0.48, "rev-vdW-DF2": -0.47, "RPBE": -0.58, "ωB97M-V": -0.5}], "agreement": {"margin": 0.03, "all methods but RPBE": {"on_each_member's_sign": {"agree": 2, "disagree": 0}, "on_each_pair's_order": {"agree": 1, "disagree": 0}}, "all methods": {"on_each_member's_sign": {"agree": 2, "disagree": 0}, "on_each_pair's_order": {"agree": 1, "disagree": 0}}, "HSE06-D3(BJ) against r²SCAN+rVV10": {"on_each_member's_sign": {"agree": 2, "disagree": 0}, "on_each_pair's_order": {"agree": 1, "disagree": 0}, "mean_difference": -0.075, "mean_absolute_difference_as_percent_of_the_mean_size": 11.2, "mean_absolute_difference_in_changes_between_members_as_percent_of_their_mean_size": 27.5}, "rev-vdW-DF2 against r²SCAN+rVV10": {"on_each_member's_sign": {"agree": 2, "disagree": 0}, "on_each_pair's_order": {"agree": 1, "disagree": 0}, "mean_difference": 0.045, "mean_absolute_difference_as_percent_of_the_mean_size": 5.3, "mean_absolute_difference_in_changes_between_members_as_percent_of_their_mean_size": 4.3}, "ωB97M-V against r²SCAN+rVV10": {"on_each_member's_sign": {"agree": 2, "disagree": 0}, "on_each_pair's_order": {"agree": 1, "disagree": 0}, "mean_difference": -0.025, "mean_absolute_difference_as_percent_of_the_mean_size": 3.0, "mean_absolute_difference_in_changes_between_members_as_percent_of_their_mean_size": 7.2}, "RPBE against r²SCAN+rVV10": {"on_each_member's_sign": {"agree": 2, "disagree": 0}, "on_each_pair's_order": {"agree": 1, "disagree": 0}, "mean_difference": -0.005, "mean_absolute_difference_as_percent_of_the_mean_size": 8.9, "mean_absolute_difference_in_changes_between_members_as_percent_of_their_mean_size": 21.7}}}]}